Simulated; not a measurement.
{"film": "organosilicate glass (SiCOH) with one methyl group to three Si", "gas": "H₂O", "method": "Plane-wave PAW DFT in VASP 6.6.1, at Γ, in fixed periodic cells with one neutral molecule or atom of the gas. The learned potential PET-MAD-S 1.6, with D3, proposed the sites and paths, and chose the optimiser's steps. Any structure here was then relaxed on r²SCAN+rVV10's own forces, with a cutoff of 400 eV and VASP's standard PAW datasets for most non-metals. Those settings also gave the vibrations, and leave multiple bonds such as N₂'s about 1% too long. Energies are single points at those structures, with more accurate datasets and a cutoff of 600 eV, in r²SCAN+rVV10, rev-vdW-DF2, PBE0-D3(BJ) and r²SCAN. The last lacks long-range dispersion, and any of them may prefer another site or path than the first's. Spin is assumed to be absent. Energies have no zero-point or thermal term, unless they say so.", "cells": "The film is modelled by 5 periodic cells, with no surface, which were chosen from 12 for a low energy and a wide gap. Each was built from chosen groups, with no dangling bond, by Wooten, Winer and Weaire's bond switching on our own rough springs, at a chosen 1.72 g/cm³, so its chemistry is assumed, and a deposited film has more defects. The learned potential PET-MAD-S 1.6 then relaxed each, with or without a brief anneal, and kept whichever of 60 or more local disturbances lowered it, and r²SCAN+rVV10 relaxed it to zero stress. This case tried 5 of them, with their atoms relaxed again in VASP.", "check_against_measurements": "This case has no verdict of its own. r²SCAN+rVV10's medians, with zero-point energy, were compared with measurements by marks that were set beforehand. For He, Ne, H₂, O₂, Ar and N₂ in plain, melt-quenched amorphous SiO₂ they're 0.07 eV from silica glass's heats of solution on average, and five bind too strongly. That passes the mark of 0.1 eV, but is 64% of their mean size, so it shows little more than that they're small. SiO₂ of ordinary density that was built by bond switching does the same.", "known_errors": "These are in r²SCAN+rVV10, with percentages of the values' mean size. A case's cells scatter by 0.12 eV (33%) on average, as a standard deviation, so a median of five is itself rough. In cells of 22 films, nearly all of light elements, eight k-points, relaxing at the final settings, or single points in a second code (our DFT code) each moved the value by at most 0.006 eV (under 2%) on average, as did eight copies of the cell with one molecule, in the learned potential. A harder search from another seed found a site more than 0.05 eV lower in 1 of 30 cells, by 0.38 eV (57% of that one).", "film_alone": {"atoms_in_a_cell": {"Si": 30, "C": 10, "O": 55, "H": 30}, "density_g_per_cm3": 1.81, "median_gap_at_Γ_eV": {"r²SCAN+rVV10": 6.2, "rev-vdW-DF2": 5.37, "PBE0-D3(BJ)": 8.0, "r²SCAN": 6.34}}, "definitions": "A cell's energy of solution is that of moving one molecule or atom from the vacuum to the lowest site found in that cell, and is negative where it binds. The gas has to stay whole, with no new covalent bond, though it may bind to a metal's ion, and H₂O, NH₃, HF and H₂ to any cation. The potential relaxed it from dozens of starts in each cell, and r²SCAN+rVV10 from the lowest few of those. A real film also has rare sites that cells so small lack, which could hold the first of a gas more tightly. The gas's vibrations are harmonic, with the film held. One whose force constant is negative or under 0.05 eV/Å² is listed as soft, and is raised to that wherever it's used. The film's strain energy is that of its atoms as they stand, with the gas taken away, minus the relaxed film's. Two of the film's atoms count as bonded up to 0.33 Å beyond their covalent radii's sum, but not a metal to a metal, Si or Ge, nor two cations that only share an edge. A bond is listed as broken or made only if their distance also changes by more than 0.5 Å.", "cells_with_a_value": 5, "free_gas_in_r²SCAN+rVV10": {"bonds_Å": [0.964, 0.965], "wavenumbers_per_cm": [1610, 3790, 3910]}, "median_energy_of_solution_eV": {"r²SCAN+rVV10": -0.51, "rev-vdW-DF2": -0.45, "PBE0-D3(BJ)": -0.45, "r²SCAN": -0.34}, "methods_with_dispersion_agree": {"on_the_sign": true, "spread_eV": 0.06, "as_a_percent_of_r²SCAN+rVV10's": 12}, "r²SCAN+rVV10's_median_with_the_gas's_zero-point_energy_eV": -0.43, "by_cell": {"cell 1": {"energy_above_the_free_gas_eV": {"r²SCAN+rVV10": -0.55, "rev-vdW-DF2": -0.5, "PBE0-D3(BJ)": -0.5, "r²SCAN": -0.39}, "r²SCAN+rVV10": {"zero-point_energy_above_the_free_gas's_eV": 0.08, "gas's_wavenumbers_per_cm": [60, 110, 130, 280, 380, 440, 1600, 3710, 3810], "gas's_bonds_Å": [0.968, 0.97], "nearest_contacts_Å": "H···O 2.15, H···O 2.19, H···O 2.58, O···H 2.59, O···H 2.62, H···O 2.67", "gas's_Bader_charge": -0.02, "from_its_centre_to_the_untouched_film's_nearest_atom_Å": 2.73, "film's_largest_move_Å": "H 0.40", "film's_strain_energy_eV": 0.04, "film's_bonds_changed": "none", "gas's_atoms_from_its_centre_Å": "O 0.05 0.03 -0.01; H -0.12 -0.90 -0.22; H -0.74 0.35 0.45", "film's_atoms_within_4_Å_of_that_centre": "H 2.54 -0.70 -0.03; H 2.03 1.17 1.28; H 0.69 2.17 -1.61; O 0.50 -2.99 -0.21; O -2.60 0.93 1.36; H -2.61 0.50 -1.60; O -0.53 1.17 2.89; O -2.06 -2.64 0.37; C 3.01 -1.69 -0.09; C 2.20 1.62 2.26; Si 1.91 -2.94 0.65; O 1.50 -2.59 2.17; Si 0.98 0.97 3.46; Si -2.14 1.08 2.90; C 1.20 3.11 -1.86; Si -0.92 -3.74 0.01; O -0.91 -2.07 3.14; H 3.18 -1.91 -1.15; C -3.55 0.97 -1.29; Si -3.92 0.58 0.46"}}, "cell 2": {"energy_above_the_free_gas_eV": {"r²SCAN+rVV10": -0.55, "rev-vdW-DF2": -0.5, "PBE0-D3(BJ)": -0.5, "r²SCAN": -0.41}, "r²SCAN+rVV10": {"zero-point_energy_above_the_free_gas's_eV": 0.08, "gas's_wavenumbers_per_cm": [50, 110, 130, 280, 340, 490, 1620, 3700, 3820], "gas's_bonds_Å": [0.967, 0.971], "nearest_contacts_Å": "H···O 2.01, H···O 2.31, O···H 2.45, H···O 2.60, H···H 2.73, H···H 2.93", "gas's_Bader_charge": -0.02, "from_its_centre_to_the_untouched_film's_nearest_atom_Å": 2.59, "film's_largest_move_Å": "H 0.25", "film's_strain_energy_eV": 0.03, "film's_bonds_changed": "none", "gas's_atoms_from_its_centre_Å": "O -0.05 -0.04 -0.01; H 0.62 0.25 -0.64; H 0.14 0.46 0.80", "film's_atoms_within_4_Å_of_that_centre": "H -2.16 -0.94 -0.87; H -0.64 -1.16 -2.61; O 0.29 1.49 2.52; H 2.11 -2.11 0.58; H 0.63 -2.28 -2.13; O 2.06 0.34 -2.45; O 2.02 2.43 -0.83; C 0.22 -1.72 -2.97; C -3.16 -0.73 -1.27; O -3.14 1.41 0.60; H 3.40 -1.01 0.04; O 2.28 -0.13 2.85; C 3.16 -1.81 0.75; Si -3.56 1.02 -0.92; H -2.97 -1.96 1.48; Si -0.99 2.44 2.82; Si 2.85 1.67 -2.02; O -2.75 1.99 -1.96; O -1.33 3.41 1.59; Si 1.56 1.14 3.50"}}, "cell 3": {"energy_above_the_free_gas_eV": {"r²SCAN+rVV10": -0.47, "rev-vdW-DF2": -0.42, "PBE0-D3(BJ)": -0.43, "r²SCAN": -0.32}, "r²SCAN+rVV10": {"zero-point_energy_above_the_free_gas's_eV": 0.08, "gas's_wavenumbers_per_cm": [80, 120, 150, 240, 310, 510, 1630, 3680, 3830], "gas's_bonds_Å": [0.967, 0.972], "nearest_contacts_Å": "H···O 1.99, O···H 2.36, O···H 2.50, O···H 2.50, H···O 2.66, H···O 2.73", "gas's_Bader_charge": -0.01, "from_its_centre_to_the_untouched_film's_nearest_atom_Å": 2.31, "film's_largest_move_Å": "H 0.12", "film's_strain_energy_eV": 0.03, "film's_bonds_changed": "none", "gas's_atoms_from_its_centre_Å": "O 0.01 0.04 0.05; H -0.22 0.24 -0.87; H 0.06 -0.93 0.08", "film's_atoms_within_4_Å_of_that_centre": "H -2.28 -0.50 0.22; H 2.44 0.44 0.49; H -0.52 2.18 1.23; O 0.23 -2.91 0.04; H -1.47 -0.34 2.56; O -0.28 -2.12 -2.36; H -2.27 1.93 1.27; C -3.16 -1.15 0.21; C 3.27 -0.21 0.78; C -1.45 2.55 1.67; O -2.15 -0.29 -2.62; O 1.66 -2.14 2.08; H 3.43 -0.93 -0.02; H -2.92 -2.06 0.77; Si 0.30 -3.38 -1.53; H -3.37 -1.45 -0.82; Si 2.78 -0.97 2.38; Si 1.19 -3.44 1.26; H -1.42 2.39 2.75; Si -1.36 -1.49 -3.36; C -1.89 -0.99 3.33"}}, "cell 4": {"energy_above_the_free_gas_eV": {"r²SCAN+rVV10": -0.51, "rev-vdW-DF2": -0.42, "PBE0-D3(BJ)": -0.41, "r²SCAN": -0.34}, "r²SCAN+rVV10": {"zero-point_energy_above_the_free_gas's_eV": 0.09, "gas's_wavenumbers_per_cm": [90, 140, 170, 370, 390, 510, 1640, 3680, 3780], "gas's_bonds_Å": [0.969, 0.972], "nearest_contacts_Å": "H···O 1.90, H···O 2.06, O···H 2.45, H···H 2.48, O···H 2.54, H···O 2.56", "gas's_Bader_charge": -0.02, "from_its_centre_to_the_untouched_film's_nearest_atom_Å": 2.47, "film's_largest_move_Å": "H 0.11", "film's_strain_energy_eV": 0.04, "film's_bonds_changed": "none", "gas's_atoms_from_its_centre_Å": "O -0.04 -0.06 0.01; H -0.36 0.77 -0.38; H 0.91 0.11 0.15", "film's_atoms_within_4_Å_of_that_centre": "H 0.09 -2.42 -0.62; H -0.46 0.60 2.43; H 0.98 -1.29 2.19; O 2.75 0.48 0.46; O -0.43 2.26 -1.80; H 2.26 -1.38 -1.59; O -2.71 1.01 -1.36; O -3.09 0.19 1.08; H 1.89 -2.43 1.21; C 1.96 -1.73 2.05; O 2.18 1.98 -1.58; O -2.86 -1.57 -0.90; C -0.55 -3.27 -0.85; Si -3.41 -0.12 -0.45; C -1.24 1.07 3.04; Si -1.92 1.93 -2.40; Si 1.01 2.39 -2.57; Si 3.24 -0.46 1.70; Si -2.24 -2.94 -0.26; H -1.26 2.14 2.76; Si 3.37 1.57 -0.58; O -2.31 -2.81 1.37; Si -2.85 0.30 2.68; H -0.55 -3.43 -1.93"}}, "cell 5": {"energy_above_the_free_gas_eV": {"r²SCAN+rVV10": -0.5, "rev-vdW-DF2": -0.45, "PBE0-D3(BJ)": -0.45, "r²SCAN": -0.34}, "r²SCAN+rVV10": {"zero-point_energy_above_the_free_gas's_eV": 0.07, "gas's_wavenumbers_per_cm": [60, 90, 110, 270, 310, 440, 1620, 3720, 3820], "gas's_bonds_Å": [0.968, 0.97], "nearest_contacts_Å": "H···O 2.14, H···O 2.38, H···H 2.72, H···H 2.75, H···H 2.78, H···O 2.84", "gas's_Bader_charge": -0.01, "from_its_centre_to_the_untouched_film's_nearest_atom_Å": 2.68, "film's_largest_move_Å": "H 0.16", "film's_strain_energy_eV": 0.02, "film's_bonds_changed": "none", "gas's_atoms_from_its_centre_Å": "O 0.03 -0.05 -0.04; H -0.07 0.90 -0.22; H -0.34 -0.17 0.85", "film's_atoms_within_4_Å_of_that_centre": "H 2.30 0.43 1.51; H -0.39 -2.10 -1.99; H -2.80 -0.85 -0.08; H -1.91 -2.34 0.21; O -1.25 -0.78 2.68; O 1.20 2.91 -0.08; O 0.15 2.44 2.19; C -2.79 -1.77 0.51; O -1.30 1.60 -2.68; Si 1.58 2.75 1.49; C 2.78 1.39 1.76; O 1.24 2.25 -2.62; Si -2.72 -1.43 2.30; Si 0.09 1.60 -3.52; C -0.23 -2.48 -3.01"}}}, "run_times": ["r²SCAN+rVV10 relaxation and vibrations of the free gas, in VASP (3 atoms): 507 s on 16 vCPUs (Intel Xeon).", "single points in r²SCAN+rVV10, then rev-vdW-DF2, then r²SCAN, then PBE0-D3(BJ), in VASP, 16 runs (3 to 128 atoms): 158 to 2,000 s each on 16 vCPUs (AMD EPYC, Intel Xeon).", "r²SCAN+rVV10 relaxation of the film alone, in VASP, 9 runs (125 atoms): 247 to 733 s each on 16 vCPUs (AMD EPYC, Intel Xeon).", "the search for sites and paths with the learned potential PET-MAD-S 1.6, 5 runs (128 atoms): 6,233 to 10,604 s each on 16 vCPUs (AMD EPYC).", "r²SCAN+rVV10 relaxation of the gas at a site, in VASP, 20 runs (128 atoms): 136 to 559 s each on 16 vCPUs (AMD EPYC, Intel Xeon).", "r²SCAN+rVV10 search for the saddle at a top, in VASP, 53 runs (128 atoms): 304 to 1,538 s each on 16 vCPUs (AMD EPYC, Intel Xeon).", "r²SCAN+rVV10 relaxations from both sides of the highest top, in VASP, 5 runs (128 atoms): 734 to 1,949 s each on 16 vCPUs (AMD EPYC, Intel Xeon).", "single points in r²SCAN+rVV10, in VASP, 10 runs (125 atoms): 235 to 498 s each on 16 vCPUs (AMD EPYC).", "r²SCAN+rVV10 vibrations of the gas in the held film, in VASP, 10 runs (128 atoms): 774 to 1,407 s each on 16 vCPUs (AMD EPYC, Intel Xeon)."]}